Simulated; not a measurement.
{"formula": "TmAu2", "space_group": "I4/mmm", "property": "relaxed structure and ground state", "method": {"name": "revPBE", "program": "our DFT code", "in_general": "The crystal is relaxed with density functional theory in our DFT code, a plane-wave PAW code, using revPBE, a GGA functional, with spin. DFT starts from a learned potential's guess (PET-MAD or PET-OMat) where that lies near the starting structure, and from the starting structure too where the guess goes far. A few collinear magnetic orders are tried wherever a moment survives, and the relaxation keeps the starting symmetry unless such an order lowers it. All this is at 0 K, for perfectly ordered crystals, without zero-point energy, spin–orbit coupling, a Hubbard U or long-range dispersion forces.", "caveats": ["Holding 4f in the core can leave false steps in formation energy against La and Lu, which keep it in the valence. We haven't measured them in revPBE. A frozen 4f shell overstates the lanthanides' contraction. In our r²SCAN tests against measured cells, insulators' volumes were typically 2% too large with Pr or Nd and 1 to 2% too small with Dy to Tm, against 0.5% too large with Y, La or Lu.", "Our PAW files hold the 4f electrons of Tm in the core, as those of a trivalent ion, so its 4f moments and levels are left out unless a method treats that shell by name."]}, "notes": ["Tm is calculated as trivalent, with its 4f electrons held in the core, so their moment and levels are left out. Its PAW file is pslibrary's, regenerated by Quantum ESPRESSO 7.5's atomic code with an added f projector that was set by agreement with VASP.", "Holding 4f in the core can leave false steps in formation energy against La and Lu, which keep it in the valence. We haven't measured them in revPBE. A frozen 4f shell overstates the lanthanides' contraction. In our r²SCAN tests against measured cells, insulators' volumes were typically 2% too large with Pr or Nd and 1 to 2% too small with Dy to Tm, against 0.5% too large with Y, La or Lu."], "structure": {"cell": {"a": 3.731, "c": 9.049}, "sites": [["Tm", "2a", 0, 0, 0], ["Au", "4e", 0, 0, 0.336]], "relaxed_in": "revPBE", "starting_structure": "a measured one from the Crystallography Open Database", "before_relaxation": {"space_group": "I4/mmm", "cell": {"a": 3.644, "c": 8.896}, "sites": [["Tm", "2a", 0, 0, 0], ["Au", "4e", 0, 0, 0.333]]}}, "values": {"volume_Å3_per_atom": 20.99, "density_g_per_cm3": 14.84, "formation_energy_eV_per_atom": -0.885, "band_gap_eV": 0.0, "magnetic_order_without_4f_moments": "none"}, "measured": ["Measured at an unlisted temperature: a = 3.644 Å and c = 8.896 Å (Atoji, The Journal of Chemical Physics, 1970; COD 1510472). The relaxed volume is 6.6% larger. In the measured cell, the relaxed fractional coordinates put every atom within 0.03 Å of its measured place."], "notes_on_the_results": {"notes": ["Relaxed TmAu₂: space group I4/mmm, 3 atoms in the primitive cell, 20.99 Å³ per atom, 14.84 g/cm³", "Neighbours: Tm has 10 Au (8 at 3.03 and 2 at 3.04 Å). Au has 5 Au (1 at 2.97 and 4 at 3.06 Å) and 5 Tm (4 at 3.03 and 1 at 3.04 Å). The shortest Tm–Tm distance is 3.73 Å.", "Formation energy: −0.885 eV per atom, from hcp Tm (space group P6_3/mmc) and fcc Au (space group Fm-3m).", "Magnetism: no moments. No lower state came from starting with parallel spins. Tm's 4f moment is left out, since its 4f electrons are held in the core.", "Band gap (revPBE): none, so it is a metal. The density of states at the Fermi level, averaged over about 0.1 eV, is 0.35 per eV per atom."]}, "run_times": {"this_calculation": ["Our DFT code, revPBE single point, 4 runs (3 atoms): from 2 s (512 k-points, light settings) to 12 s (512 k-points, spin-polarised, light settings) on 4 vCPUs, summing to 20 s.", "Our DFT code, revPBE relaxation, 2 runs (3 atoms): 11 s (600 k-points, 8 steps) and 60 s (3,888 k-points, 4 steps) on 4 vCPUs.", "Our DFT code, revPBE single point with band energies (3 atoms, 864 k-points, bands at 336 k-points): 6 s on 4 vCPUs (AMD EPYC).", "Together these used 6.5 vCPU-minutes."]}}